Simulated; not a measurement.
{"formula": "Y3RhAg2In3", "space_group": "P-62m", "property": "relaxed structure and formation energy", "method": {"name": "r²SCAN", "program": "dft", "known_error": "On alloys and other crystals with few anions or none in our tests, it missed measured formation enthalpies by 0.05 eV per atom and volumes by 1.5% on average. Its competing phases and elements may have used any of our builds. Put on one zero, their energies agreed within 0.13 meV per atom in nine of ten, but about one magnetic run in fifty ended in another state."}, "notes": ["The hull is built from a list of measured and predicted phases of these elements, in the same method. Most of those were relaxed by a learned potential and then loosely by DFT, which in a few left the potential's cell as it was.", "In our tests the cohesive energies of 22 transition metals missed by 0.4 eV per atom on average, and a compound carries its elements' errors in proportion.", "The states at the Fermi level are averaged over about 0.1 eV.", "The formation energy is relative to hcp Y (ferromagnetic in r²SCAN, unlike the real metal; the moments lower that metal by about 40 meV per Y atom), fcc Rh, fcc Ag and tetragonal In.", "Our list of phases has no other structure of this formula, so none was compared."], "structure": {"cell": {"a": 7.734, "c": 3.907}, "sites": [["Y", "3f", 0.3954, 0, 0], ["Rh", "1a", 0, 0, 0], ["Ag", "2d", "1/3", "2/3", 0.5], ["In", "3g", 0.7451, 0, 0.5]], "relaxed_in": "r²SCAN", "before_relaxation": {"source": "a calculated one from the Open Quantum Materials Database", "space_group": "P-62m", "cell": {"a": 7.75, "c": 3.945}, "sites": [["Y", "3f", 0.3955, 0, 0], ["Rh", "1a", 0, 0, 0], ["Ag", "2d", "1/3", "2/3", 0.5], ["In", "3g", 0.7446, 0, 0.5]]}}, "values": {"formation_energy_eV_per_atom": -0.609, "energy_above_hull_meV_per_atom": 12, "cohesive_energy_eV_per_atom": 4.02, "band_gap_eV": 0.0, "states_at_fermi_level_per_eV_per_atom": 0.64, "unenhanced_sommerfeld_coefficient_mJ_per_K2_per_mol_of_atoms": 1.5, "density_g_per_cm3": 7.63, "volume_Å3_per_atom": 22.49, "magnetic_order": "none", "dimensions_of_bonding": 3, "is_polar": false, "nearest_neighbours_Å": {"Rh–In": 2.78, "Ag–In": 2.93, "Y–Rh": 3.06}, "neighbours": {"Y": "1 Rh at 3.06 Å, 4 Ag at 3.07 Å and 6 In (4 at 3.32 and 2 at 3.34 Å)", "Rh": "6 In at 2.78 Å and 3 Y at 3.06 Å", "Ag": "3 In at 2.93 Å and 6 Y at 3.07 Å", "In": "2 Rh at 2.78 Å, 2 Ag at 2.93 Å, 6 Y (4 at 3.32 and 2 at 3.34 Å) and 2 In at 3.42 Å"}, "shortest_distances_of_other_pairs_Å": {"Y–Y": 3.91, "Rh–Rh": 3.91, "Ag–Ag": 3.91}, "lowest_mixture_of_other_formulas": [{"formula": "YAgIn", "space_group": "P-62m", "share_of_atoms": 0.667, "formation_energy_eV_per_atom": -0.513, "structure_is_by_analogy": true}, {"formula": "YRhIn", "space_group": "Pnma", "share_of_atoms": 0.333, "formation_energy_eV_per_atom": -0.839, "structure_is_by_analogy": true}], "energy_above_that_mixture_meV_per_atom": 12}, "notes_on_the_results": {"notes": ["DFT reaches this structure both by itself and after a learned potential has taken the relaxation's first steps. No distortion of lower symmetry was looked for, except any that an order of spins or orbitals brings, so the crystal may be unstable against one.", "No lower state came from starting with parallel or opposed spins."]}, "run_times": {"relaxation_and_ground_state": ["The learned potential PET-MAD, first guess at the structure, which DFT may not use (9 atoms): 16 s on 4 vCPUs (AMD EPYC).", "r²SCAN single point, 11 runs (9 atoms): from 9 s (225 k-points, light settings) to 38 s (225 k-points, spin-polarised, light settings) on 4 vCPUs, summing to 3.9 min.", "r²SCAN single point, 4 runs (18 atoms, spin-polarised, light settings): from 15 s (5×5×5 k-mesh) to 35 s (162 k-points) on 16 vCPUs (AMD EPYC), summing to 1.8 min.", "r²SCAN relaxation, 3 runs (9 atoms): from 30 s (250 k-points, 6 steps) to 32 s (225 k-points, 8 steps) on 4 vCPUs, summing to 92 s.", "r²SCAN relaxation (9 atoms, 637 k-points, 6 steps): 18 s on 16 vCPUs (AMD EPYC).", "r²SCAN single point with band energies (9 atoms, 250 k-points, bands at 128 k-points): 13 s on 16 vCPUs (AMD EPYC).", "Together these used 59 vCPU-minutes."]}}